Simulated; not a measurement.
{"formula": "GeV4S8", "space_group": "F-43m", "property": "band gap and magnetic moments under pressure", "method": {"name": "r²SCAN, from cells of slightly less and more volume with the shape and atoms relaxed, at 0 K", "program": "dft", "known_error": "In our tests of r²SCAN on nine mostly stiff crystals without moments, the gap's dE/d ln V was on average 1.0 eV from the measured one and its dE/dP 7 meV per GPa, though a soft crystal's error per GPa can be many times that, and those tests say nothing of a magnet's slopes."}, "notes": ["The remaining notes are on the crystal's structure and ground state.", "r²SCAN can choose the wrong magnetic order, or give one to a crystal that really has none."], "caution": "The crystal's structure or ground state is in some doubt; see the notes after the results.", "values": {"gap_slope_with_pressure_meV_per_GPa": -17.4, "gap_slope_with_log_volume_eV": 1.1, "least_direct_gap_slope_with_log_volume_eV": 1.01, "log_moment_slope_with_log_volume": 1.29, "hydrostatic_bulk_modulus_GPa": 63.6}, "structure": {"cell": {"a": 9.794}, "sites": [["Ge", "4a", 0, 0, 0], ["V", "16e", 0.3925, 0.3925, 0.3925], ["S", "16e", 0.134, 0.134, 0.134], ["S", "16e", 0.6261, 0.6261, 0.6261]], "relaxed_in": "r²SCAN", "starting_structure": "a calculated one from the Materials Project"}, "measured": ["The measured bulk modulus is 105 ± 4 GPa, at room temperature, by x-ray diffraction under pressure, on a powder (Wang et al., Chemistry of Materials, 2024).", "A bulk modulus that is fitted to volumes under pressure depends on how fast the fit lets it rise with pressure, and can be off by several per cent. At room temperature it also tends to lie below its value at 0 K."], "ground_state": {"method": "r²SCAN", "program": "dft", "energy_above_hull_meV_per_atom": 4, "band_gap_eV": 0.14, "magnetic_order": "antiferromagnetic", "kind_of_order_is_decided_in_this_method": false}, "notes_on_the_results": {"notes": ["With 1% less and more volume (steps of 0.01 in ln V), and the shape and atoms relaxed, in the same magnetic order, the pressure changes by +0.65 and −0.62 GPa, which is a bulk modulus of 63.6 GPa.", "The r²SCAN gap changes by −11 meV when squeezed and by +11 meV when stretched, so dE/d ln V is 1.10 eV and dE/dP is −17.4 meV per GPa.", "The least direct gap changes by −10 meV when squeezed and by +10 meV when stretched, so its dE/d ln V is 1.01 eV and its dE/dP is −15.9 meV per GPa.", "The integral of the spin density's size, which is 0.57 μB per atom, changes by −1.32% when squeezed and by +1.25% when stretched, so d ln m/d ln V is 1.29.", "The remaining notes are on the crystal's structure and ground state.", "The magnetic order is undecided, since the states that were compared may fill their orbitals differently.", "In its magnetic order, a distortion strains the crystal by up to 0.9% and shifts atoms by up to 0.03 Å, which is averaged out in the structure that is given.", "Calculated moments can open a gap as narrow as this crystal's in one that is really a metal, as r²SCAN's do in TaSe₂, though a real gap may also be wider."]}, "run_times": {"this_property": ["r²SCAN relaxation in a fixed cell, 5 runs (26 atoms, 96 k-points, spin-polarised): from 44 s (1 step) to 2.6 min (5 steps) on 16 vCPUs, summing to 8.2 min.", "r²SCAN single point with band energies, 3 runs (26 atoms, 96 k-points, bands at 40 k-points, spin-polarised): 54 s to 2.5 min each on 16 vCPUs, summing to 5.8 min.", "Together these used 3.7 vCPU-hours."]}}